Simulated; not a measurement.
{"formula": "ZrTe3O8", "space_group": "Ia-3", "property": "relaxed structure and ground state", "method": {"name": "B3LYP", "program": "dft", "in_general": "The crystal is relaxed with density functional theory in a plane-wave PAW code, using B3LYP, a hybrid functional that was fitted to molecules, with a fifth of exact exchange, with spin. DFT starts from a learned potential's guess (PET-MAD or PET-OMat) where that lies near the starting structure, and from the starting structure too where the guess goes far. A few collinear magnetic orders are tried wherever a moment survives, and the relaxation keeps the starting symmetry unless such an order lowers it. All this is at 0 K, for perfectly ordered crystals, without zero-point energy, spin–orbit coupling, a Hubbard U or long-range dispersion forces. Here r²SCAN relaxes each crystal first and searches its magnetic orders. B3LYP then relaxes it again on a coarser k-mesh, and its energy is corrected to the usual mesh by the change that r²SCAN shows between the two. In HSE06, where we tested it, that leaves an error of about 2 meV per atom in an insulator, and up to 20 in a metal. Where both functionals give a crystal no moments and a gap of over 0.15 eV, and r²SCAN shows that the coarser mesh displaces its structure, that is corrected in the same way."}, "values": {"volume_Å3_per_atom": 16.52, "density_g_per_cm3": 5.04, "formation_energy_eV_per_atom": -1.684, "band_gap_eV": 5.45, "least_direct_gap_eV": 5.45, "magnetic_order": "none"}, "structure": {"cell": {"a": 11.662}, "sites": [["Zr", "8a", 0, 0, 0], ["Te", "24d", 0.1924, 0, 0.25], ["O", "16c", 0.164, 0.164, 0.164], ["O", "48e", 0.0614, 0.1424, 0.5907]], "relaxed_in": "B3LYP", "starting_structure": "a measured one from the Crystallography Open Database", "before_relaxation": {"space_group": "Ia-3", "cell": {"a": 11.308}, "sites": [["Zr", "8a", 0, 0, 0], ["Te", "24d", 0.2064, 0, 0.25], ["O", "16c", 0.1707, 0.1707, 0.1707], ["O", "48e", 0.0621, 0.138, 0.6035]]}}, "measured": ["Measured at an unlisted temperature: a = 11.308 Å (Zeitschrift für Kristallographie - New Crystal Structures 218, 293, 2003; COD 8100418). The relaxed volume is 9.7% larger. In the measured cell, the relaxed fractional coordinates put every atom within 0.16 Å of its measured place."], "notes_on_the_results": {"notes": ["Relaxed ZrTe₃O₈: space group Ia-3, 48 atoms in the primitive cell, 16.52 Å³ per atom, 5.04 g/cm³", "Neighbours: Zr has 6 O at 2.09 Å [ZrO₆ octahedron]. Te has 4 O (2 at 1.87 and 2 at 2.18 Å, the nearest two 101° apart). O1 has 3 Te at 2.18 Å. O2 has 1 Te at 1.87 Å and 1 Zr at 2.09 Å (Te–O–Zr 136°).", "Formation energy: −1.684 eV per atom, from hcp Zr (space group P6_3/mmc), trigonal Te (space group P3_121) and O₂ molecules.", "Magnetism: no moments.", "r²SCAN had relaxed the crystal to 15.40 Å³ per atom.", "Band gap (B3LYP): 5.45 eV, direct, at Γ. On this structure r²SCAN's gap is 4.24 eV, and direct."]}, "run_times": {"this_calculation": ["The learned potential PET-MAD, first guess at the structure, which DFT may not use (48 atoms): 19 s on 4 vCPUs (AMD EPYC).", "r²SCAN single point, 3 runs (48 atoms): from 9 s (4×4×4 k-mesh) to 21 s (3×3×3 k-mesh, spin-polarised) on 16 vCPUs (Intel Xeon), summing to 40 s.", "r²SCAN single point (48 atoms, 2×2×2 k-mesh): 9 s on 4 vCPUs (AMD EPYC).", "r²SCAN relaxation (48 atoms, 3×3×3 k-mesh, 7 steps): 9 s on 16 vCPUs (AMD EPYC).", "B3LYP relaxation (48 atoms, 2×2×2 k-mesh, 7 steps): 1.9 min on 16 vCPUs (Intel Xeon).", "r²SCAN single point with band energies, 2 runs (48 atoms, 3×3×3 k-mesh): 9 s (bands at 8 k-points) and 11 s (bands at 2 k-points) on 16 vCPUs (AMD EPYC).", "B3LYP single point (48 atoms, 2×2×2 k-mesh): 28 s on 16 vCPUs (Intel Xeon).", "Together these used 58 vCPU-minutes."]}}